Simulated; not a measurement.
{"formula": "Ta2VMo", "space_group": "Fm-3m", "property": "Bader charges", "method": {"name": "r²SCAN, with Bader's analysis of the density", "program": "our DFT code", "known_error": "In our tests on over 100 crystals, our DFT code's and VASP's mean charges of an element differed by 0.01 e in the median, and by about 0.3 e at most, in perchlorates, where our DFT code's match a calculation with all the electrons."}, "notes": ["A Bader charge is not an oxidation state: in a salt it's usually smaller, and in an alloy it also counts how the atoms share the space.", "Our own script averages the atoms' charges, and gives any maximum of the density on a bond between two like atoms of a non-metal or metalloid to those atoms.", "Electrons between the atoms, as in an electride, count as an atom's unless the density has a maximum there.", "The values leave out spin–orbit coupling.", "The remaining notes are on the crystal's structure and ground state.", "r²SCAN can give a metal moments that are too large, or that the real one lacks, and can choose the wrong order."], "caution": "The crystal's structure or ground state is in some doubt; see the notes after the results.", "structure": {"cell": {"a": 6.413}, "sites": [["Ta", "8c", 0.25, 0.25, 0.25], ["V", "4a", 0, 0, 0], ["Mo", "4b", 0.5, 0.5, 0.5]], "relaxed_in": "r²SCAN", "starting_structure": "a calculated one from the Alexandria database"}, "values": {"mean_charges_e": {"Ta": 0.25, "V": 0.44, "Mo": -0.94}, "mean_basin_volumes_Å3": {"Ta": 17.2, "V": 12.3, "Mo": 19.3}}, "ground_state": {"method": "r²SCAN", "program": "our DFT code", "energy_above_hull_meV_per_atom": 58, "magnetic_order": "antiferromagnetic"}, "notes_on_the_results": {"notes": ["The remaining notes are on the crystal's structure and ground state.", "In its magnetic order, a distortion strains the crystal by up to 0.3%, which is averaged out in the structure that is given."]}, "run_times": {"this_property": ["Our DFT code, r²SCAN single point with Bader charges (8 atoms, 864 k-points, spin-polarised): 21 s on 16 vCPUs (Intel Xeon)."]}}